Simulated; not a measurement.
{"formula": "BaCu2SnS4", "space_group": "C2", "property": "band gap under pressure", "method": {"name": "r²SCAN, from cells of slightly less and more volume with the shape and atoms relaxed, at 0 K", "program": "dft", "known_error": "In our tests of r²SCAN on nine mostly stiff crystals without moments, the gap's dE/d ln V was on average 1.0 eV from the measured one and its dE/dP 7 meV per GPa, though a soft crystal's error per GPa can be many times that."}, "notes": ["The slopes leave out spin–orbit coupling, which can change them.", "The remaining notes are on the crystal's structure and ground state.", "r²SCAN puts Cu's and Ag's filled d levels too high, so such a compound's gap is typically 0.6 to 1.1 eV too narrow, and can close."], "values": {"gap_slope_with_pressure_meV_per_GPa": 36.2, "gap_slope_with_log_volume_eV": -1.32, "least_direct_gap_slope_with_log_volume_eV": -2.22, "hydrostatic_bulk_modulus_GPa": 36.3}, "structure": {"cell": {"a": 10.816, "b": 6.32, "c": 7.514, "beta": 131.18}, "sites": [["Ba", "2a", 0, 0, 0], ["Cu", "4c", 0.2003, 0.9423, 0.6227], ["Sn", "2b", 0, 0.505, 0.5], ["S", "4c", 0.1715, 0.7397, 0.8357], ["S", "4c", 0.1765, 0.2696, 0.4968]], "relaxed_in": "r²SCAN", "starting_structure": "a calculated one from the Alexandria database"}, "ground_state": {"method": "r²SCAN", "program": "dft", "energy_above_hull_meV_per_atom": 29, "band_gap_eV": 1.21, "band_gap_with_spin_orbit_eV": 1.21, "magnetic_order": "none"}, "notes_on_the_results": {"notes": ["With 2% less and more volume (steps of 0.02 in ln V), and the shape and atoms relaxed, the pressure changes by +0.76 and −0.70 GPa, which is a bulk modulus of 36.3 GPa. Each 1% of volume changes a by 0.25%, b by 0.13% and c by 0.40%, and the angles too.", "The r²SCAN gap changes by +25 meV when squeezed and by −28 meV when stretched, so dE/d ln V is −1.32 eV and dE/dP is 36.2 meV per GPa.", "The least direct gap changes by +44 meV when squeezed and by −44 meV when stretched, so its dE/d ln V is −2.22 eV and its dE/dP is 61.1 meV per GPa.", "The remaining notes are on the crystal's structure and ground state.", "The crystal lies 29 meV per atom above another structure of this formula, one from the Materials Project in space group P3_121."]}, "run_times": {"this_property": ["r²SCAN relaxation in a fixed cell, 7 runs (8 atoms, 6×6×6 k-mesh): from 11 s (1 step) to 25 s (5 steps) on 16 vCPUs (AMD EPYC), summing to 2.2 min.", "r²SCAN single point with band energies, 3 runs (8 atoms, 45 k-points): from 15 s to 16 s (both of those: bands at 51 k-points) on 4 vCPUs (AMD EPYC), summing to 47 s.", "Together these used 39 vCPU-minutes."]}}